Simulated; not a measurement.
{"formula": "YMgZn11", "space_group": "C2/m", "property": "Bader charges", "method": {"name": "r²SCAN, with Bader's analysis of the density", "program": "our DFT code", "known_error": "In our tests on over 100 crystals, our DFT code's and VASP's mean charges of an element differed by 0.01 e in the median, and by about 0.3 e at most, in perchlorates, where our DFT code's match a calculation with all the electrons."}, "notes": ["Sites are numbered by element in the order of the structure's list, and are given only where an element's atoms differ by 0.05 e or more.", "A Bader charge is not an oxidation state: in a salt it's usually smaller, and in an alloy it also counts how the atoms share the space.", "Our own script averages the atoms' charges, and gives any maximum of the density on a bond between two like atoms of a non-metal or metalloid to those atoms.", "Electrons between the atoms, as in an electride, count as an atom's unless the density has a maximum there."], "structure": {"cell": {"a": 5.257, "b": 12.352, "c": 6.777, "beta": 112.39}, "sites": [["Y", "2a", 0, 0, 0], ["Mg", "2c", 0, 0, 0.5], ["Zn", "2d", 0, 0.5, 0.5], ["Zn", "4e", 0.25, 0.25, 0], ["Zn", "8j", 0.1014, 0.39, 0.214], ["Zn", "8j", 0.1856, 0.18, 0.3503]], "relaxed_in": "r²SCAN", "starting_structure": "a calculated one from the Alexandria database"}, "values": {"mean_charges_e": {"Y": 1.6, "Mg": 1.54, "Zn": -0.29}, "charges_of_unlike_sites_e": {"Zn1": -0.47, "Zn2": -0.16, "Zn3": -0.36, "Zn4": -0.23}, "mean_basin_volumes_Å3": {"Y": 16.6, "Mg": 5.6, "Zn": 16.5}}, "ground_state": {"method": "r²SCAN", "program": "our DFT code", "energy_above_hull_meV_per_atom": 60, "magnetic_order": "none"}, "run_times": {"this_property": ["Our DFT code, r²SCAN single point with Bader charges (13 atoms, 450 k-points): 22 s on 16 vCPUs (AMD EPYC)."]}}